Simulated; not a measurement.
{"formula": "Ba3SiS5", "space_group": "I4/mcm", "property": "large polarons", "method": {"name": "r²SCAN+rVV10, by Fröhlich's model and Feynman's solution of it, from the band masses, the Born charges and the vibrations at Γ, with the response to a field in r²SCAN", "program": "dft", "known_error": "In our tests on six simple semiconductors and halides, the electrons' coupling lay within 20% of the value that follows from measurements in five (listed by Devreese, arXiv:cond-mat/0004497) and was half of it in CuCl (whose measured phonon we took from memory), and holes, edges of d or f bands and compounds of Pb, Bi or Po weren't tested."}, "notes": ["Masses are in electron masses, at the polar phonons' energy from each band edge, and α is the Fröhlich coupling. The model leaves out short-range forces, which can trap a carrier whatever its α.", "Here k is in the reciprocal vectors of the cell that is given.", "The remaining notes are on the crystal's structure and ground state.", "The gap in r²SCAN+rVV10 is typically 20 to 30% too narrow, by our tests."], "values": {"electron_frohlich_coupling": 3.4, "electron_polaron_binding_meV": 98, "electron_polaron_mass_m_e": 2.6, "hole_frohlich_coupling": 2.61, "hole_polaron_binding_meV": 75, "hole_polaron_mass_m_e": 1.2, "mean_longitudinal_polar_phonon_meV": 28}, "structure": {"cell": {"a": 8.428, "c": 13.456}, "sites": [["Ba", "4a", 0, 0, 0.25], ["Ba", "8h", 0.1654, 0.6654, 0], ["Si", "4b", 0, 0.5, 0.25], ["S", "4c", 0, 0, 0], ["S", "16l", 0.1409, 0.6409, 0.3453]], "relaxed_in": "r²SCAN+rVV10", "starting_structure": "a calculated one from the Alexandria database"}, "ground_state": {"method": "r²SCAN+rVV10", "program": "dft", "energy_above_hull_meV_per_atom": 21, "magnetic_order": "none"}, "notes_on_the_results": {"notes": ["ε∞ is 4.85 and ε₀ is 14.0, and 1/ε∞ − 1/ε₀, as a mean over directions, is 0.134. The longitudinal polar modes that screen most lie between 19 and 69 meV. One mean stands for them only roughly.", "Electrons, at the zone-boundary point k = (0, 0, 1): the conductivity mass is 1.2, and α uses ⟨√m⟩² = 1.2. Summed over the polar modes, α is 3.40, and with a mean phonon of 28 meV the length √(ħ/2mω) is 10.6 Å. The polaron is bound by 98.5 meV, and its mass is 2.6.", "Holes, at the zone-boundary point k = (0, 0, 1): the conductivity mass is 0.67, and α uses ⟨√m⟩² = 0.72. Summed over the polar modes, α is 2.61, and with a mean phonon of 28 meV the length √(ħ/2mω) is 13.8 Å. The polaron is bound by 74.7 meV, and its mass is 1.2. With the band's anisotropy, the coupling is taken to add to the polaron's mass as α = 2.87 would in a round band. Another valley at the zone-boundary point k = (0.5, 0.5, 0), 0.10 eV further from the gap, is left out.", "The remaining notes are on the crystal's structure and ground state.", "The crystal lies 21 meV per atom above another structure of this formula, a measured one (COD 2107161) in space group Pnma."]}, "run_times": {"this_property": ["r²SCAN+rVV10 finite-difference Γ-point phonons with their ground state (18 atoms, 32 k-points): 98 s on 16 vCPUs (Intel Xeon).", "r²SCAN DFPT permittivity and Born charges with their ground state (18 atoms, 32 k-points, further k-points of its own for the field's response): 21 s on 16 vCPUs (AMD EPYC).", "r²SCAN+rVV10 single point with band energies, 4 runs (18 atoms, 3×3×3 k-mesh): from 8 s (bands at 14 k-points) to 25 s (bands at 49 k-points) on 16 vCPUs (Intel Xeon), summing to 53 s.", "Together these used 46 vCPU-minutes."]}}